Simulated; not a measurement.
{"fragment": "TiCl4", "formula": "TiCl4", "face": "Al₃Ti(110)", "about": "Part of a network of reactions for the thermal atomic layer deposition of Al3Ti on itself. The slab was cut from the crystal at rev-vdW-DF2's lattice (a = 3.833, c = 8.610 Å), and is 8.1 Å thick, with its lowest 57% of atoms held and Al outermost. In rev-vdW-DF2 it had the lowest surface energy of 23 endings of 9 low-index faces that aren't polar, each in its smallest cell, at chemical potentials midway between those of the film's equilibria with its two neighbouring solids. In rev-vdW-DF2's tests of this slab with Cl, CO and an adatom, a finer k-mesh than the energies' moved an energy of adsorption by up to 0.03 eV (1.9%), a wider cell (where the site was the same) by 0.007 eV (0.5%), and more held layers by 0.07 eV (4.5%), where the percentages are of those energies' mean size.", "method": "Plane-wave PAW DFT. rev-vdW-DF2 made the structures and vibrations, from starts that learned potentials proposed, and r²SCAN+rVV10, optB88-vdW and RPBE are single points on those structures. optB88-vdW is close kin to rev-vdW-DF2, so their agreement shows little, and RPBE has no dispersion, so it binds large fragments too weakly. A star marks what is adsorbed. Each fragment is alone in its cell on a clean face, where a film that grows is crowded and rough. Energies are electronic, with no zero-point energy unless they say so. The slab is Al66Ti18, with its lowest 48 atoms held, in a cell of 1.40 nm² by 22.5 Å, with a dipole correction. Its k-mesh is 2×2 shifted for structures and 3×3 shifted for energies, which are extrapolated from a Gaussian smearing of 0.2 eV. Each energy had a search for lower electronic states. rev-vdW-DF2's also tested for a magnet, and the other methods have spin only where it found one. Free molecules and solids were relaxed in rev-vdW-DF2 too, in cells and meshes of their own, and each method has one cutoff for them and the slab. Atoms count as bonded within 1.22 times the sum of their covalent radii plus 0.1 Å, and hollows of different stacking aren't told apart. Wavenumbers are with the slab held still, so by the reduced mass the stretch of a bond to one of its atoms is too low, by up to about half where that atom is much the lighter.", "search": "The learned potential PET-MAD relaxed 112 starts, which were made by bringing the free molecule down onto the face, and as that could put its centre on the slab, 72 more that were docked. It then tried 96 changes to the lowest. Another learned potential relaxed 144 more starts. DFT relaxed 2 of the proposed structures.", "known_errors": ["Against 9 binding energies of H, O and small molecules on Ru, Rh and Ir, derived from measurements, the mean absolute error was 0.33 eV (29% of the mean size) in rev-vdW-DF2, 0.49 (43%) in r²SCAN+rVV10, 0.33 (29%) in optB88-vdW and 0.29 (25%) in RPBE. In rev-vdW-DF2, all of them were too strong. RPBE's error is mostly that of NH₃ and two alkanes, which it binds too weakly or not at all. In rev-vdW-DF2, 7 differences between them of over 0.2 eV (0.61 on average) were 25% off, and 100% had the right sign. So rev-vdW-DF2 missed our pass mark (0.2 eV and 25%, with differences under 50% off and 85% right in sign). Trends between faces are barely tested. No measured case had a halogen, a precursor or a large ligand, or was on Mo or a compound.", "In all 26 whole reactions that were checked against tabulated enthalpies (of metal halides, carbonyls and RuO₄), all four methods put the way from the gaseous precursor to the film too far uphill, by a mean 1.6 to 1.9 eV a molecule (47% to 57% of the mean size). Their spread doesn't show this error, and how it's shared among the steps is unknown.", "A random 75 early fragments were searched again, about three times as hard and from another seed. In rev-vdW-DF2 that found a state over 0.1 eV lower (3% of a mean formation energy) in 6 of them, by at most 0.8 eV. The larger ones among them had had about 50 to 65 starts on PET-MAD, where later ones have 112."], "first_starts_that_became_something_else_on_PET-MAD": {"TiCl3* + Cl*": 1}, "adsorption_energy_eV": {"reaction": "TiCl4(g) → TiCl4*", "rev-vdW-DF2": -2.34, "r²SCAN+rVV10": -2.47, "optB88-vdW": -2.37, "RPBE": -1.07, "range": "1.40 eV, 68% of their mean size (0.13 eV without RPBE)", "signs": "agree"}, "formation_energy_eV": {"reaction": "Ti(solid) + 4 HCl(g) → TiCl4* + 2 H2(g)", "rev-vdW-DF2": -7.14, "r²SCAN+rVV10": -7.51, "optB88-vdW": -7.43, "RPBE": -5.74, "range": "1.77 eV, 25% of their mean size (0.37 eV without RPBE)", "signs": "agree"}, "desorption": {"about": "Whole, by detailed balance with an ideal gas, assuming that every collision sticks with no barrier, on 15 sites a nm². It may react sooner. The adsorbate's atoms vibrate harmonically on a rigid slab, with imaginary modes and those under 50 cm⁻¹ raised to that, which understates the entropy of what is loosely bound.", "°C": [200, 300, 400], "rev-vdW-DF2_zero_point_change_on_adsorbing_eV": 0.01, "free_energy_of_adsorption_at_10_Pa_eV": {"rev-vdW-DF2": [-1.0, -0.73, -0.47], "r²SCAN+rVV10": [-1.12, -0.85, -0.59], "optB88-vdW": [-1.03, -0.76, -0.5], "RPBE": [0.27, 0.54, 0.8]}, "log10_rate_constant_per_s": {"rev-vdW-DF2": [-6.9, -2.7, 0.2], "r²SCAN+rVV10": [-8.2, -3.8, -0.7], "optB88-vdW": [-7.2, -3.0, 0.0], "RPBE": [6.7, 8.5, 9.7], "range": [14.9, 12.3, 10.4], "range_without_RPBE": [1.3, 1.1, 0.9]}}, "in_rev-vdW-DF2": {"bonded": "Ti to 4 Al and 1 Ti; Cl to 1 Al (×4)", "bonds_to_the_slab_Å": {"Ti1–Ti(s)": [2.78], "Ti1–Al(s)": [2.99, 2.99, 2.99, 2.99], "Cl2–Al(s)": [2.35], "Cl3–Al(s)": [2.35], "Cl4–Al(s)": [2.35], "Cl5–Al(s)": [2.35]}, "own_bonds_Å": {"Ti1–Cl2": 2.43, "Ti1–Cl3": 2.43, "Ti1–Cl4": 2.43, "Ti1–Cl5": 2.43}, "bader_charge_e": -1.76, "bader_charges_e": {"Ti1": 1.25, "Cl2": -0.75, "Cl3": -0.75, "Cl4": -0.75, "Cl5": -0.75}, "work_function_eV": {"clean": 4.3, "with_it": 4.63}, "d_band_centre_of_the_bonded_atoms_when_clean_eV": 1.23, "largest_move_of_a_slab_atom_Å": 0.09, "wavenumbers_cm-1": "47 66 75 140 140 148 163 168 183 189 201 232 287 305 306", "poses_and_their_eV_above_it_on_the_structures_mesh": [["Ti to 4 Al and 1 Ti; Cl to 1 Al (×4)", 0.0], ["Ti to 5 Al; Cl to 1 Al (×4)", 0.65]], "structure_Å": "Ti1 0.00 0.00 1.59; Cl2 -1.62 1.65 2.35; Cl3 1.62 -1.65 2.35; Cl4 1.62 1.65 2.35; Cl5 -1.62 -1.65 2.35; Ti(s) 0.00 0.00 -1.19; Al(s) -1.40 -2.16 0.07; Al(s) 1.40 2.16 0.07; Al(s) 1.40 -2.16 0.07; Al(s) -1.40 2.16 0.07"}, "run_times": ["a search for a fragment's poses with the learned potential PET-MAD (89 atoms): 658 s on 16 vCPUs (AMD EPYC).", "relaxations with a learned potential, and not DFT (89 atoms): 18 s on one shared H100.", "rev-vdW-DF2 relaxation of a slab, 3 runs (84 to 89 atoms): 22 to 219 s each on 16 vCPUs (AMD EPYC, Intel Xeon).", "rev-vdW-DF2 single point on a slab, with a search for lower electronic states, 3 runs (84 to 89 atoms): 23 to 285 s each on 16 vCPUs (AMD EPYC).", "r²SCAN+rVV10 single point on a slab, with a search for lower electronic states, 2 runs (84 to 89 atoms): 110 to 128 s each on 16 vCPUs (AMD EPYC).", "optB88-vdW single point on a slab, with a search for lower electronic states, 2 runs (84 to 89 atoms): 43 to 67 s each on 16 vCPUs (AMD EPYC, Intel Xeon).", "RPBE single point on a slab, with a search for lower electronic states, 2 runs (84 to 89 atoms): 31 to 39 s each on 16 vCPUs (AMD EPYC, Intel Xeon).", "rev-vdW-DF2 force constants of an adsorbate by finite differences in the DFT code (89 atoms): 289 s on 16 vCPUs (AMD EPYC)."]}